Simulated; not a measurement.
{"material": "amorphous AlPO₄ on SiGe₃", "family": "amorphous insulators on silicon, germanium and other cubic channels", "design": {"channel": "SiGe3", "host": "Al", "guest": "P", "share": 0.5, "nitrogen": 0}, "what": "one cell of amorphous AlPO₄", "formula": "Al19O76P19", "method": "Quenched from the melt with the learned potential PET-MAD, which also gave the vibrations, and relaxed with its cell in r²SCAN (our DFT code). The gap with vibrations is from one snapshot, so its difference from the gap at rest is noisy. A gap is at Γ. It passes over one filled level for every 20 anions, and up to as many empty ones that are spread over fewer than ten atoms. The optical permittivity is from r²SCAN in VASP.", "check_against_measurements": {"summary": "This method failed its check, against internal photoemission from one group on 12 channels and photoemission from seven groups on silicon. Between channels, a change in the insulator's conduction edge over the channel's valence edge was 0.68 eV off (root mean square), where 0.5 was allowed and predicting no change gives 0.70. A change of insulator was 0.69 eV off for electrons, against 0.64, and 0.87 for holes, against 0.92. Without silica, both were about twice as far off as predicting no change. Against internal photoemission, the conduction edges of insulators other than silica lay 0.5 eV too low on silicon, on average, and 0.5 eV too high on germanium. Barriers for holes were 0.7 eV too high on average, and Al₂O₃'s and HfO₂'s on silicon 0.9 to 2.3 eV too high. Nine of the alloy channels weren't compared, SiGe among them. The channel's gap, which the barrier for electrons subtracts, is unchecked, as are the density, the permittivity and the bonds.", "properties": {}}, "caveats": ["By our own rule, a cell is partly crystallised if its cations' strongest Bragg peak is over half a perfect crystal's. Glassy ones have 0.15 to 0.4 of it, and some lie between.", "The hybrid's gaps of these glasses can miss those of real films by about 2 eV either way. Silica's is 9.9 eV against a measured 8.9 (Afanas'ev and Stesmans, 2000)."], "quench_ps": 13.8, "partly_crystallised": false, "density_g_cm3": 2.023, "optical_permittivity_zz": 1.984, "gap_ev": {"r2scan": 5.123, "hse06": 6.24, "dielectric_dependent_pbe0": 9.63, "dielectric_dependent_pbe0_with_vibrations": 9.649}, "cations": {"Al": {"anions_around": 4.474, "median_bond_angstrom": 1.794}, "P": {"anions_around": 4.0, "median_bond_angstrom": 1.532}}, "largest_force_left_ev_angstrom": 0.043, "structure_from_learned_potential": {"lattice_angstrom": [[12.366, 0.0, 0.0], [0.0, 12.366, 0.0], [0.0, 0.0, 12.366]], "sites_fractional": [["O", 0.2511, 0.915, 0.9224], ["O", 0.6753, 0.8598, 0.6503], ["O", 0.2656, 0.3059, 0.8146], ["Al", 0.4856, 0.3558, 0.5153], ["O", 0.2215, 0.1281, 0.9037], ["P", 0.3499, 0.8432, 0.9246], ["P", 0.965, 0.1296, 0.8107], ["O", 0.1348, 0.5713, 0.2602], ["O", 0.5072, 0.2462, 0.6095], ["O", 0.8354, 0.3762, 0.4354], ["O", 0.4969, 0.6293, 0.7216], ["O", 0.9727, 0.0928, 0.6861], ["O", 0.0597, 0.3846, 0.225], ["O", 0.8324, 0.7277, 0.6122], ["O", 0.0837, 0.3845, 0.4551], ["P", 0.7385, 0.5864, 0.8278], ["Al", 0.9546, 0.4489, 0.4731], ["P", 0.1871, 0.923, 0.4147], ["O", 0.4353, 0.8915, 0.4366], ["P", 0.3531, 0.3591, 0.3075], ["O", 0.7693, 0.6046, 0.9387], ["Al", 0.0419, 0.1289, 0.4674], ["Al", 0.2262, 0.0819, 0.5869], ["Al", 0.504, 0.6328, 0.5577], ["O", 0.4675, 0.4521, 0.0317], ["O", 0.5044, 0.4844, 0.5801], ["O", 0.3098, 0.5429, 0.7543], ["O", 0.318, 0.3549, 0.5795], ["Al", 0.136, 0.7237, 0.2868], ["O", 0.0419, 0.1887, 0.3465], ["O", 0.0301, 0.767, 0.6188], ["O", 0.3933, 0.3368, 0.1886], ["Al", 0.3422, 0.2027, 0.8842], ["O", 0.5646, 0.9705, 0.198], ["O", 0.42, 0.0831, 0.151], ["O", 0.842, 0.5438, 0.7547], ["P", 0.0532, 0.5044, 0.2006], ["O", 0.1929, 0.7486, 0.1547], ["Al", 0.367, 0.6153, 0.3164], ["O", 0.936, 0.543, 0.2144], ["O", 0.6283, 0.3592, 0.4605], ["Al", 0.3541, 0.7681, 0.4636], ["O", 0.1161, 0.3295, 0.9895], ["O", 0.3701, 0.2701, 0.0054], ["O", 0.7453, 0.4501, 0.6006], ["P", 0.3849, 0.3764, 0.0659], ["P", 0.3127, 0.7481, 0.1325], ["Al", 0.4507, 0.9469, 0.1125], ["Al", 0.3075, 0.4038, 0.7159], ["O", 0.9548, 0.5741, 0.4141], ["O", 0.1312, 0.0144, 0.483], ["O", 0.1621, 0.5049, 0.8987], ["P", 0.9189, 0.8098, 0.5714], ["O", 0.9155, 0.0707, 0.5043], ["Al", 0.1638, 0.9928, 0.8361], ["P", 0.8798, 0.0375, 0.6166], ["O", 0.7098, 0.6941, 0.7641], ["O", 0.3265, 0.7435, 0.0049], ["O", 0.773, 0.0743, 0.6576], ["O", 0.3356, 0.4791, 0.3203], ["O", 0.388, 0.7184, 0.5898], ["O", 0.7579, 0.2519, 0.5754], ["O", 0.6435, 0.6707, 0.5688], ["O", 0.456, 0.657, 0.4173], ["P", 0.1568, 0.4444, 0.0024], ["Al", 0.1073, 0.3072, 0.3318], ["O", 0.4456, 0.1726, 0.7934], ["O", 0.0945, 0.8551, 0.7909], ["O", 0.3655, 0.8524, 0.172], ["O", 0.0257, 0.0437, 0.8735], ["O", 0.3535, 0.0664, 0.5197], ["P", 0.5159, 0.2538, 0.7316], ["O", 0.2639, 0.7048, 0.3621], ["Al", 0.1487, 0.2491, 0.8765], ["O", 0.847, 0.1498, 0.8323], ["P", 0.7036, 0.746, 0.6454], ["O", 0.0778, 0.5118, 0.0743], ["O", 0.1567, 0.4327, 0.6793], ["P", 0.0946, 0.7504, 0.7308], ["O", 0.1429, 0.2, 0.5567], ["O", 0.7939, 0.6584, 0.3139], ["O", 0.4444, 0.9069, 0.9754], ["O", 0.6545, 0.4989, 0.7995], ["O", 0.2118, 0.0323, 0.7113], ["P", 0.8433, 0.4415, 0.6838], ["O", 0.2808, 0.9883, 0.3514], ["O", 0.2393, 0.8559, 0.5021], ["Al", 0.7627, 0.212, 0.7189], ["O", 0.266, 0.4393, 0.0667], ["P", 0.7384, 0.3527, 0.509], ["O", 0.8969, 0.9155, 0.6439], ["O", 0.3737, 0.651, 0.1774], ["O", 0.6317, 0.241, 0.7694], ["O", 0.4372, 0.3192, 0.3857], ["O", 0.0295, 0.2351, 0.8073], ["P", 0.9087, 0.636, 0.3128], ["Al", 0.5358, 0.4978, 0.7243], ["P", 0.3908, 0.0036, 0.4194], ["Al", 0.3625, 0.6797, 0.7243], ["O", 0.2483, 0.2966, 0.3224], ["Al", 0.1617, 0.5532, 0.7608], ["O", 0.5933, 0.1784, 0.2325], ["O", 0.4678, 0.3712, 0.7614], ["O", 0.1209, 0.8684, 0.3316], ["O", 0.4666, 0.0753, 0.3526], ["O", 0.8324, 0.3402, 0.7498], ["O", 0.3763, 0.7891, 0.8197], ["O", 0.9928, 0.7212, 0.2836], ["Al", 0.1729, 0.3452, 0.5647], ["O", 0.9248, 0.8347, 0.4576], ["O", 0.0476, 0.6474, 0.7822], ["P", 0.5216, 0.0858, 0.2279], ["O", 0.9452, 0.4475, 0.6159], ["O", 0.2068, 0.7041, 0.6993]]}, "structure_after_r2scan": {"lattice_angstrom": [[12.348, 0.027, -0.443], [0.027, 12.318, -0.156], [-0.443, -0.156, 12.524]], "sites_fractional": [["O", 0.2697, 0.9206, 0.9249], ["O", 0.6668, 0.8649, 0.6262], ["O", 0.2891, 0.3105, 0.8156], ["Al", 0.4816, 0.3514, 0.5229], ["O", 0.2555, 0.1312, 0.8965], ["P", 0.3567, 0.8344, 0.9344], ["P", 0.9895, 0.1339, 0.801], ["O", 0.1285, 0.5716, 0.2424], ["O", 0.5108, 0.2477, 0.6204], ["O", 0.8225, 0.3839, 0.4363], ["O", 0.4976, 0.6358, 0.7178], ["O", 0.9822, 0.074, 0.6862], ["O", 0.0606, 0.3789, 0.2204], ["O", 0.8199, 0.7269, 0.5884], ["O", 0.0725, 0.3869, 0.4573], ["P", 0.7513, 0.6096, 0.8193], ["Al", 0.9457, 0.4566, 0.4669], ["P", 0.1715, 0.9214, 0.4084], ["O", 0.4205, 0.8857, 0.443], ["P", 0.3339, 0.3479, 0.3187], ["O", 0.7875, 0.6396, 0.928], ["Al", 0.0284, 0.1298, 0.4638], ["Al", 0.2194, 0.0814, 0.5852], ["Al", 0.4903, 0.6305, 0.557], ["O", 0.4738, 0.4486, 0.1241], ["O", 0.5002, 0.4836, 0.5828], ["O", 0.3154, 0.5455, 0.7607], ["O", 0.3163, 0.3544, 0.583], ["Al", 0.1212, 0.7248, 0.2713], ["O", 0.0189, 0.1917, 0.3468], ["O", 0.0162, 0.7591, 0.6316], ["O", 0.3512, 0.306, 0.2004], ["Al", 0.3717, 0.2132, 0.8911], ["O", 0.5616, 0.953, 0.2331], ["O", 0.4299, 0.0722, 0.1583], ["O", 0.8512, 0.563, 0.7512], ["P", 0.0493, 0.4953, 0.1852], ["O", 0.178, 0.753, 0.1455], ["Al", 0.3485, 0.608, 0.3129], ["O", 0.9306, 0.5325, 0.1882], ["O", 0.6206, 0.3558, 0.4687], ["Al", 0.3379, 0.7633, 0.4619], ["O", 0.135, 0.3174, 0.9775], ["O", 0.3957, 0.284, 0.0133], ["O", 0.7448, 0.4577, 0.6026], ["P", 0.3868, 0.3719, 0.0992], ["P", 0.2981, 0.7471, 0.1317], ["Al", 0.4563, 0.9319, 0.13], ["Al", 0.3141, 0.4069, 0.7172], ["O", 0.9473, 0.5671, 0.3873], ["O", 0.1193, 0.0149, 0.4754], ["O", 0.1696, 0.4994, 0.8997], ["P", 0.9142, 0.8046, 0.5646], ["O", 0.9066, 0.073, 0.5049], ["Al", 0.1854, 0.9981, 0.8343], ["P", 0.8778, 0.0374, 0.6141], ["O", 0.7161, 0.7111, 0.749], ["O", 0.3131, 0.7398, 0.0063], ["O", 0.7794, 0.0831, 0.66], ["O", 0.3197, 0.4698, 0.3176], ["O", 0.3729, 0.7134, 0.5881], ["O", 0.7696, 0.2593, 0.5774], ["O", 0.6304, 0.668, 0.5614], ["O", 0.4378, 0.6516, 0.4189], ["P", 0.1644, 0.4355, 0.9982], ["Al", 0.0904, 0.3061, 0.3358], ["O", 0.4778, 0.1858, 0.8098], ["O", 0.1064, 0.8603, 0.7905], ["O", 0.3554, 0.8499, 0.1752], ["O", 0.0538, 0.0578, 0.8743], ["O", 0.3437, 0.0642, 0.5228], ["P", 0.5352, 0.2647, 0.7402], ["O", 0.2481, 0.7028, 0.3542], ["Al", 0.1747, 0.2459, 0.8634], ["O", 0.8765, 0.167, 0.8254], ["P", 0.6972, 0.751, 0.6282], ["O", 0.0735, 0.4911, 0.0619], ["O", 0.1604, 0.4323, 0.6812], ["P", 0.0984, 0.7514, 0.7363], ["O", 0.1352, 0.2003, 0.5554], ["O", 0.7828, 0.6443, 0.2763], ["O", 0.4577, 0.8825, 0.9967], ["O", 0.6683, 0.5177, 0.7972], ["O", 0.2155, 0.0322, 0.7072], ["P", 0.8528, 0.4592, 0.6799], ["O", 0.2655, 0.9847, 0.3523], ["O", 0.2235, 0.8524, 0.4955], ["Al", 0.7827, 0.2268, 0.7189], ["O", 0.2729, 0.441, 0.0698], ["P", 0.7355, 0.3571, 0.5124], ["O", 0.8825, 0.9125, 0.6286], ["O", 0.3543, 0.6472, 0.1785], ["O", 0.6562, 0.2606, 0.7699], ["O", 0.4274, 0.3144, 0.3937], ["O", 0.0586, 0.2332, 0.78], ["P", 0.8988, 0.626, 0.2848], ["Al", 0.5445, 0.5067, 0.7233], ["P", 0.3776, 0.9989, 0.4249], ["Al", 0.361, 0.6806, 0.7234], ["O", 0.2318, 0.2902, 0.3477], ["Al", 0.1676, 0.5529, 0.7665], ["O", 0.5963, 0.1628, 0.2688], ["O", 0.4857, 0.382, 0.7667], ["O", 0.1036, 0.8691, 0.32], ["O", 0.452, 0.069, 0.3632], ["O", 0.8574, 0.3582, 0.7445], ["O", 0.3792, 0.7794, 0.8307], ["O", 0.9784, 0.7154, 0.2636], ["Al", 0.1696, 0.3453, 0.5652], ["O", 0.935, 0.8218, 0.4544], ["O", 0.0608, 0.6519, 0.7952], ["P", 0.522, 0.0724, 0.2519], ["O", 0.9451, 0.475, 0.6078], ["O", 0.2045, 0.7025, 0.6972]]}, "run_times": ["r²SCAN and HSE06 on the channel's crystal in our DFT code (8 atoms): 227 s on 16 vCPUs (AMD EPYC).", "melt, quench and vibrations of the glass with PET-MAD, 6 runs (114 atoms): 1,860 to 2,666 s each on 4 vCPUs (AMD EPYC, Intel Xeon).", "r²SCAN relaxation of the glass in our DFT code, 6 runs (114 atoms): 264 to 468 s each on 16 vCPUs (AMD EPYC, Intel Xeon).", "levels of the glass in our DFT code, once with HSE06 and twice with dielectric-dependent PBE0, 6 runs (114 atoms): 201 to 422 s each on 16 vCPUs (AMD EPYC).", "melt and quench of the insulator on the channel with PET-MAD, 10 runs (242 atoms): 917 to 1,650 s each on 16 vCPUs (AMD EPYC).", "r²SCAN relaxation of the stack in our DFT code, 10 runs (242 atoms): 209 to 518 s each on 16 vCPUs (AMD EPYC, Intel Xeon)."]}